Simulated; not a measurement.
{"formula": "CaCuSb", "space_group": "P-6m2", "property": "orbital make-up of the electronic states", "method": {"name": "r²SCAN, with Löwdin's projections of the states", "program": "our DFT code", "known_error": "In our tests on 61 crystals, our DFT code and VASP agreed within 0.05 eV on a centre and 1 point on a share nine times in ten, but another choice of orbitals often changes a share by 10 to 60% of itself, and typically moves a centre by 0.1 eV, or by 0.3 for an early metal's d and 0.7 for a metal's p."}, "notes": ["Our DFT code projects the states on free atoms' orbitals, made orthogonal by Löwdin's method, and our own script averages over energy, so counts and shares are approximate.", "A shell's centre is the mean energy of the middle 80% of its filled states, over all its element's atoms, and its marks are the means around their 10% and 90% points. Its count includes its share of the bonds, so a formally empty shell has one too.", "Energies are from the Fermi level, and states are counted down to −12 eV, or −17 for Sb 5s and Sb 5p. A shell may have gaps between its marks, so its centre is a mean and needn't be a level. Weight in a distant band can pull a mark far out, and the centre too.", "Densities of states are of both spins, and are converged to about 5%, except beside narrow peaks and in dips. Those at the Fermi level are averaged over about 0.1 eV, so beside a steep edge they take in its tail.", "The rest of the states lies in shells that aren't named, such as most elements' outer s, or in no orbital, as between the atoms. Most metals' empty p shells aren't projected on, so their neighbours' counts and shares take in part of that weight.", "The empty d shell of Ca is projected on for the shares, and not for the counts.", "The d shell of Ca is wide enough to take in part of the neighbours' states, so its weight at the Fermi level can be too high.", "These states are calculated without spin–orbit coupling, which would split Sb 5p."], "values": {"filled_shells": {"Cu 3d": {"electrons_per_atom": 9.8, "centre_eV": -3.4, "lower_mark_eV": -4.2, "upper_mark_eV": -2.5}, "Sb 5s": {"electrons_per_atom": 1.7, "centre_eV": -10.09, "lower_mark_eV": -10.7, "upper_mark_eV": -6.7}, "Sb 5p": {"electrons_per_atom": 4.7, "centre_eV": -3.09, "lower_mark_eV": -5.3, "upper_mark_eV": -1.2}}, "states_at_the_fermi_level_per_eV_per_atom": 0.15, "mean_states_per_eV_per_atom_in_ranges_from_the_fermi_level": {"−1.5 to 0 eV": 0.28, "−0.3 to 0 eV": 0.058, "0 to 0.3 eV": 0.32, "0 to 1.5 eV": 0.37}, "shares_at_the_fermi_level_percent": {"Ca 3d": 45, "Sb 5p": 13, "Cu 3d": 4, "the rest": 37}, "states_at_the_fermi_level_per_eV_per_atom_of_its_element": {"Ca 3d": 0.2, "Cu 3d": 0.02, "Sb 5s": 0.001, "Sb 5p": 0.059}}, "structure": {"cell": {"a": 4.413, "c": 12.551}, "sites": [["Ca", "1a", 0, 0, 0], ["Ca", "2g", 0, 0, 0.3351], ["Cu", "1d", "1/3", "2/3", 0.5], ["Cu", "2i", "2/3", "1/3", 0.1649], ["Sb", "1f", "2/3", "1/3", 0.5], ["Sb", "2h", "1/3", "2/3", 0.1714]], "relaxed_in": "r²SCAN", "starting_structure": "a calculated one from the Alexandria database"}, "ground_state": {"method": "r²SCAN", "program": "our DFT code", "energy_above_hull_meV_per_atom": 18, "magnetic_order": "none"}, "notes_on_the_results": {"notes": ["Within 1.5 eV of the Fermi level the density of states, per eV and atom and averaged over about 0.1 eV, is highest (0.89) at −1.20 eV. Within 1.5 eV of the Fermi level it is lowest (0.048) at −0.20 eV.", "The remaining notes are on the crystal's structure and ground state.", "The crystal lies 18 meV per atom above another structure of this formula, a measured one (COD 1540131) in space group P6_3/mmc."]}, "run_times": {"this_property": ["Our DFT code, r²SCAN single point with density of states, 2 runs (9 atoms, 243 k-points, 1,734-point k-mesh for the density of states): 31 to 33 s each on 16 vCPUs (Intel Xeon).", "Of these, the runs added for the analysis of the shells (methods run: r²SCAN) used 8.3 vCPU-minutes.", "Of these, the runs added for the analysis of the Fermi level (methods run: r²SCAN) used 8.8 vCPU-minutes.", "A calculation may also rest on runs that weren't added for it."]}}